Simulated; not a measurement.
{"formula": "SrPt3Zn2", "space_group": "P6/mmm", "property": "electric field gradients and quadrupole couplings", "method": {"name": "r²SCAN", "program": "dft", "known_error": "These runs use's own PAW data, which differ from the ground state's."}, "notes": ["The gradients are for atoms at rest. Vzz is the tensor's principal value of largest size. A coupling is the size of eQVzz/h, for the isotope's tabulated quadrupole moment Q (Stone, IAEA, INDC(NDS)-0833, 2021).", "Spin–orbit coupling is left out, which can move the gradients at and beside Pt. In our tests it moved some heavy elements' by next to nothing, and Bi's in Bi₂Se₃ by over half.", "We haven't compared a gradient at Pt with measurement, so the known error doesn't cover it."], "caution": "Some of these results are doubtful; see the notes after them.", "values": {"sites": {"Sr": {"Vzz_1e21_V_per_m2": 2.31, "asymmetry": 0.0, "isotope": "87Sr", "quadrupole_coupling_size_MHz": 17.0, "highest_NQR_line_MHz": 2.84}, "Pt": {"Vzz_1e21_V_per_m2": -25.6, "asymmetry": 0.17, "Vzz_axis": "at right angles to c"}, "Zn": {"Vzz_1e21_V_per_m2": -7.8, "asymmetry": 0.0, "isotope": "67Zn", "quadrupole_coupling_size_MHz": 23.0, "highest_NQR_line_MHz": 6.91}}}, "structure": {"cell": {"a": 5.62, "c": 3.977}, "sites": [["Sr", "1a", 0, 0, 0], ["Pt", "3g", 0.5, 0, 0.5], ["Zn", "2c", "1/3", "2/3", 0]], "relaxed_in": "r²SCAN", "starting_structure": "a calculated one from the Alexandria database"}, "ground_state": {"method": "r²SCAN", "program": "dft", "energy_above_hull_meV_per_atom": 0, "magnetic_order": "none"}, "notes_on_the_results": {"notes": ["By Löwdin's projections in the DFT code, Pt's d orbitals hold 9.23 electrons, and dxy + dx²−y² − (dxz + dyz)/2 − dz² is +0.13, with z along the axis of Vzz. These counts move charge from anions to cations, so they compare only between sites with like neighbours, and to about 0.03 electron. A positive imbalance makes Vzz more positive, but uneven p orbitals, which aren't counted, often outweigh it.", "The gradient at Pt is what is left of large parts that cancel.", "At Sr and Zn, a coarser mesh of k-points may change the gradient by up to a quarter, or by 0.04 × 10²¹ V/m² where it is small."]}, "run_times": {"this_property": ["r²SCAN single point with electric field gradients (6 atoms, 4,725 k-points): 70 s on 4 vCPUs (Intel Xeon).", "r²SCAN single point with electric field gradients on a coarser k-mesh as a check (6 atoms, 2,304 k-points): 23 s on 4 vCPUs (Intel Xeon).", "r²SCAN single point (6 atoms, 1,053 k-points): 13 s on 4 vCPUs (AMD EPYC).", "Together these used 7.1 vCPU-minutes."]}}